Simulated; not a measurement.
{"formula": "C14H8AuFeN7", "space_group": "C2/m", "property": "band gap under pressure", "method": {"name": "r²SCAN+rVV10, from cells of slightly less and more volume with the shape and atoms relaxed, at 0 K", "program": "dft", "known_error": "In our tests of r²SCAN on nine mostly stiff crystals without moments, the gap's dE/d ln V was on average 1.0 eV from the measured one and its dE/dP 7 meV per GPa, though a soft crystal's error per GPa can be many times that."}, "notes": ["Its molecules, chains or layers are only weakly bound to one another, so the modulus, and any slope per GPa, is rough.", "The slopes leave out spin–orbit coupling, which can change them.", "The remaining notes are on the crystal's structure and ground state.", "The gap in r²SCAN+rVV10 is typically 20 to 30% too narrow, by our tests."], "caution": "Some of these results are doubtful; see the notes after them.", "structure": {"cell": {"a": 11.238, "b": 15.065, "c": 9.977, "beta": 124.3}, "sites": [["Fe", "4i", 0.2115, 0, 0.141], ["Au", "4i", 0.1813, 0, 0.6216], ["C", "4i", 0.188, 0, 0.4293], ["C", "4i", 0.1972, 0, 0.828], ["C", "8j", 0.0158, 0.3818, 0.6832], ["C", "8j", 0.0203, 0.223, 0.6859], ["C", "8j", 0.0576, 0.3017, 0.3631], ["C", "8j", 0.1116, 0.1762, 0.0759], ["C", "8j", 0.1692, 0.228, 0.7801], ["C", "8j", 0.235, 0.3108, 0.8228], ["N", "4g", 0, 0.2327, 0], ["N", "4i", 0.2046, 0, 0.3244], ["N", "4i", 0.2127, 0, 0.9533], ["N", "8j", 0.0711, 0.0905, 0.0484], ["N", "8j", 0.1592, 0.3885, 0.7745], ["H", "8j", 0.0331, 0.1589, 0.3471], ["H", "8j", 0.0445, 0.4429, 0.3551], ["H", "8j", 0.1742, 0.303, 0.4356], ["H", "8j", 0.2368, 0.1694, 0.8244]], "relaxed_in": "r²SCAN+rVV10", "starting_structure": "a measured one from the Crystallography Open Database"}, "values": {"gap_slope_with_pressure_meV_per_GPa": -27.9, "gap_slope_with_log_volume_eV": 0.5, "least_direct_gap_slope_with_log_volume_eV": 0.7, "hydrostatic_bulk_modulus_GPa": 18.0}, "ground_state": {"method": "r²SCAN+rVV10", "program": "dft", "energy_above_hull_meV_per_atom": 211, "band_gap_eV": 1.73, "band_gap_with_spin_orbit_eV": 1.7, "magnetic_order": "none"}, "notes_on_the_results": {"notes": ["With 2% less and more volume (steps of 0.02 in ln V), and the shape and atoms relaxed, the pressure changes by +0.40 and −0.32 GPa, which is a bulk modulus of 18.0 GPa. Each 1% of volume changes a by 0.94%, b by 0.36% and c by 0.11%, and the angles too.", "The r²SCAN+rVV10 gap changes by −13 meV when squeezed and by +7 meV when stretched, so dE/d ln V is 0.50 eV and dE/dP is −27.9 meV per GPa. The two sides differ, so that slope is rough.", "The least direct gap changes by −14 meV when squeezed and by +14 meV when stretched, so its dE/d ln V is 0.70 eV and its dE/dP is −39.2 meV per GPa.", "Its elastic constants didn't settle whether the structure is mechanically stable, and these results are for it with its symmetry kept.", "A slope of under 1 eV in the volume is within the method's error, so even its sign is unsure.", "The remaining notes are on the crystal's structure and ground state.", "Its volume ends 6% smaller than in the measured structure from which it began. The calculation leaves out thermal and zero-point expansion."]}, "run_times": {"this_property": ["r²SCAN+rVV10 relaxation in a fixed cell, 9 runs (62 atoms, 60 k-points): from 28 s (2 steps) to 67 s (8 steps) on 16 vCPUs (AMD EPYC), summing to 7.6 min.", "r²SCAN+rVV10 single point with band energies, 3 runs (62 atoms, 16 k-points): from 21 s (bands at 46 k-points) to 24 s (bands at 43 k-points) on 16 vCPUs (AMD EPYC), summing to 67 s.", "Together these used 2.3 vCPU-hours."]}}